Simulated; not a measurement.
{"formula": "TbVO4", "space_group": "I4_1/amd", "property": "relaxed structure and ground state", "method": {"name": "r²SCAN+rVV10", "program": "our DFT code", "in_general": "The crystal is relaxed with density functional theory in our DFT code, a plane-wave PAW code, using r²SCAN+rVV10, with spin. That is r²SCAN, a meta-GGA functional, with the nonlocal rVV10 term for dispersion forces. DFT starts from a learned potential's guess (PET-MAD or PET-OMat) where that lies near the starting structure, and from the starting structure too where the guess goes far. A few collinear magnetic orders are tried wherever a moment survives, and the relaxation keeps the starting symmetry unless such an order lowers it. All this is at 0 K, for perfectly ordered crystals, without zero-point energy, spin–orbit coupling or a Hubbard U.", "caveats": ["Holding 4f in the core leaves false steps in formation energy. Beyond La's own error against measurement, our sesquioxides in plain r²SCAN are bound too weakly by 0.4 eV for each Pr, 0.25 for Nd and 0.1 for Sm, and too strongly by up to 0.1 for Tb to Er and 0.2 for Tm.", "The steps are smaller in alloys. The energy above competing phases mostly cancels these steps. A frozen 4f shell overstates the lanthanides' contraction. In our r²SCAN tests against measured cells, insulators' volumes were typically 2% too large with Pr or Nd and 1 to 2% too small with Dy to Tm, against 0.5% too large with Y, La or Lu.", "Tb's filled 4f level can really lie above the anions' bands, and narrow the gap greatly. Tb₂O₃'s measured optical gap is 3.8 eV (quoted by Gillen et al., arXiv:1208.0503), while in our test HSE06 gave 5.1 with that shell frozen.", "Our PAW files hold the 4f electrons of Tb in the core, as those of a trivalent ion, so its 4f moments and levels are left out unless a method treats that shell by name."]}, "notes": ["Tb is calculated as trivalent, with its 4f electrons held in the core, so their moment and levels are left out. Its PAW file is pslibrary's, regenerated by Quantum ESPRESSO 7.5's atomic code with an added f projector that was set by agreement with VASP.", "Holding 4f in the core leaves false steps in formation energy. Beyond La's own error against measurement, our sesquioxides in plain r²SCAN are bound too weakly by 0.4 eV for each Pr, 0.25 for Nd and 0.1 for Sm, and too strongly by up to 0.1 for Tb to Er and 0.2 for Tm. Gd's and Lu's, with 4f in the valence, are 0.15 and 0.2 too weak on that scale. The steps are smaller in alloys. The energy above competing phases mostly cancels these steps. A frozen 4f shell overstates the lanthanides' contraction. In our r²SCAN tests against measured cells, insulators' volumes were typically 2% too large with Pr or Nd and 1 to 2% too small with Dy to Tm, against 0.5% too large with Y, La or Lu. Tb's filled 4f level can really lie above the anions' bands, and narrow the gap greatly. Tb₂O₃'s measured optical gap is 3.8 eV (quoted by Gillen et al., arXiv:1208.0503), while in our test HSE06 gave 5.1 with that shell frozen."], "structure": {"origin_choice": 2, "cell": {"a": 7.13, "c": 6.281}, "sites": [["Tb", "4a", 0, 0.75, 0.125], ["V", "4b", 0, 0.25, 0.375], ["O", "16h", 0, 0.0662, 0.2014]], "relaxed_in": "r²SCAN+rVV10", "starting_structure": "a measured one from the Crystallography Open Database", "before_relaxation": {"space_group": "I4_1/amd", "origin_choice": 2, "cell": {"a": 7.177, "c": 6.329}, "sites": [["Tb", "4a", 0, 0.75, 0.125], ["V", "4b", 0, 0.25, 0.375], ["O", "16h", 0, 0.065, 0.201]]}}, "values": {"volume_Å3_per_atom": 13.3, "density_g_per_cm3": 5.7, "band_gap_eV": 3.34, "least_direct_gap_eV": 3.34, "magnetic_order_without_4f_moments": "none"}, "measured": ["Measured at an unlisted temperature: a = 7.177 Å and c = 6.329 Å (Fuess and Kallel, Journal of Solid State Chemistry 5, 11, 1972; COD 1526059). The relaxed volume is 2.0% smaller. In the measured cell, the relaxed fractional coordinates put every atom within 0.01 Å of its measured place."], "notes_on_the_results": {"notes": ["Relaxed TbVO₄: space group I4_1/amd, 12 atoms in the primitive cell, 13.30 Å³ per atom, 5.70 g/cm³", "Neighbours: Tb has 8 O (4 at 2.30 and 4 at 2.43 Å) [distorted TbO₈ triangular dodecahedron]. V has 4 O at 1.71 Å [VO₄ tetrahedron, angles 100 to 114°]. O has 1 V at 1.71 Å and 2 Tb at 2.30 and 2.43 Å. The shortest Tb–V distance is 3.14 Å, Tb–Tb 3.90 Å and V–V 3.90 Å.", "Formation energy: −3.349 eV per atom, from hcp Tb (space group P6_3/mmc; taken without spin, though weak 5d moments would lower it by about 20 meV per atom), bcc V (space group Im-3m) and O₂ molecules.", "Magnetism: no moments survive from a start with parallel spins. Tb's 4f moment is left out, since its 4f electrons are held in the core.", "Band gap (r²SCAN+rVV10): 3.34 eV, direct, at Γ."]}, "run_times": {"this_calculation": ["Our DFT code, r²SCAN+rVV10 single point, 2 runs (12 atoms): 8 s (256 k-points) and 19 s (4×4×4 k-mesh, spin-polarised) on 4 vCPUs.", "Our DFT code, r²SCAN+rVV10 relaxation (12 atoms, 4×4×4 k-mesh, 6 steps): 24 s on 4 vCPUs (Intel Xeon).", "Our DFT code, r²SCAN+rVV10 single point with band energies, 3 runs (12 atoms, 4×4×4 k-mesh): from 5 s (bands at 9 k-points) to 13 s (bands at 10 k-points) on 4 vCPUs, summing to 25 s.", "Together these used 5.1 vCPU-minutes."]}}